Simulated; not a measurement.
{"formula": "Ga7BN8", "space_group": "Cm", "property": "point defect", "of": {"defect": "interstitial Ga"}, "method": {"name": "HSE06 supercell at one k-point, with the atoms relaxed from where r²SCAN left them after a search in PBEsol, and corrected for its size, with r²SCAN's changes of energy in a larger supercell of 128 atoms", "program": "VASP 6.6.1, with our DFT code for the band gap and the permittivities, and pydefect 0.10.1 for the correction", "known_error": "This sort of defect wasn't checked systematically, but donors' levels deeper than 0.1 eV were 0.3 eV from measured ones on average, and anion vacancies' 0.5 eV; those tests had no larger supercell and no relaxation in the hybrid."}, "notes": ["Charges from +3 to +1 were calculated, in a supercell of 64 atoms whose images lie 9.6 Å apart. There, at one mean-value k-point, away from Γ, VASP relaxed 50 defect structures with PBEsol, and then, with r²SCAN, the best at each charge that the defect held. A relaxation stops, often at its first step in the second functional, once it is predicted to gain under 4 meV more in the first or 8 meV in the second, and that gain is counted. One that runs out of steps may have up to 50 meV left. The size correction (after Kumagai and Oba) uses a static permittivity of 10.2 to 10.7 by axis.", "The remaining notes are on the crystal's structure and ground state.", "The gap in r²SCAN is typically 20 to 30% too narrow, by our tests."], "caution": "Some of these results are doubtful; see the notes after them.", "structure": {"cell": {"a": 10.127, "b": 6.215, "c": 7.377, "beta": 133.1}, "sites": [["Ga", "2a", 0, 0, 0], ["Ga", "2a", 0.0972, 0, 0.6761], ["Ga", "2a", 0.5184, 0, 0.0025], ["Ga", "4b", 0.2661, 0.2506, 0.5136], ["Ga", "4b", 0.3446, 0.2446, 0.1737], ["B", "2a", 0.5934, 0, 0.6744], ["N", "2a", 0.3287, 0, 0.0038], ["N", "2a", 0.4301, 0, 0.6711], ["N", "2a", 0.792, 0, 0.9683], ["N", "2a", 0.9101, 0, 0.6752], ["N", "4b", 0.0777, 0.2775, 0.5267], ["N", "4b", 0.1548, 0.2452, 0.1754]], "relaxed_in": "r²SCAN", "starting_structure": "an ordered model of a disordered alloy, made by putting other elements into a structure from the Materials Project or the Crystallography Open Database and relaxing it with the learned potential PET-OMat"}, "values": {"host_band_gap_eV": 3.43, "stable_charges": [3, 2, 1, 0], "further_charges_may_be_stable": true, "transition_levels": [{"charges": "+3/+2", "above_valence_band_eV": 2.69, "below_conduction_band_eV": 0.73}, {"charges": "+2/+1", "above_valence_band_eV": 3.24, "below_conduction_band_eV": 0.19}, {"charges": "+1/0", "above_valence_band_eV": 3.4, "below_conduction_band_eV": 0.03, "kind": "shallow donor"}], "capture_of_a_carrier": {"charge_before": 2, "captures": "hole", "zero_phonon_line_eV": 2.69, "relaxation_energy_eV": 1.31, "mean_phonon_energy_meV": 87, "huang_rhys_factor": 15.0, "classical_barrier_to_nonradiative_capture_eV": 0.37, "emission_peak_if_radiative_eV": 1.38, "emission_width_at_300_K_eV": 0.82}}, "ground_state": {"method": "r²SCAN", "program": "our DFT code", "energy_above_hull_meV_per_atom": 136, "magnetic_order": "none"}, "notes_on_the_results": {"notes": ["VASP then relaxed the perfect cell and three of the defect's structures in HSE06, on the same lattice. The perfect cell's atoms moved by up to 0.01 Å, which gained 0.00 eV, and the defect's structures were given the same moves beforehand. The valence-band top is the perfect cell's highest level, moved by r²SCAN's step from its k-point to the true top. The gap of 3.43 eV is HSE06's by our DFT code on r²SCAN's structure, plus the 0.03 eV by which relaxing widened it at the cell's k-point.", "With r²SCAN, VASP also relaxed the states that are stable or nearly so in a larger supercell, of 128 atoms whose images lie 11.9 Å apart, and corrected them likewise. That changed their energies by +0.04 eV at +3, +0.01 eV at +2 and +0.01 eV at +1. HSE06 wasn't run in that cell, and its energies at those charges are given the same changes.", "As the Fermi level rises through the gap, the defect's charge goes from +3 to +2, then +1, then 0. (+3/+2) lies 2.69 eV above the valence-band top and 0.73 eV below the conduction-band bottom. (+2/+1) lies 3.24 eV above the valence-band top and 0.19 eV below the conduction-band bottom. (+1/0) is shallow: no supercell had that charge, and a hydrogen-like model with a calculated band mass of 0.23 free-electron masses binds it by roughly 0.029 eV. No negative state was found to be stable in the gap.", "Counting from the valence-band top, the study from r²SCAN's energies, in HSE06's gap of 3.40 eV on r²SCAN's structure, has (+3/+2) at 2.55 eV; (+2/+1) at 3.16 eV; (+1/0) shallow, about 0.029 eV from the conduction-band bottom by a hydrogen-like model.", "At a charge of +3, it has 4 N at 1.92 to 2.09 Å, and one B atom has moved 2.6 Å away from it. At a charge of +2, with one unpaired electron and 39% of the atoms' spin on one B, it has 4 N at 1.94 to 2.01 Å, and one B atom has moved 2.7 Å away from it. At a charge of +1, it has 2 N at 1.87 Å, 1 Ga at 2.20 Å and 1 B at 2.20 Å, and one B atom has moved 1.0 Å away from it.", "The defect's own relaxation in HSE06 gained 0.02 eV at +3, 0.01 eV at +2 and 0.02 eV at +1.", "At a charge of +2 the defect can capture a hole from the valence-band top, which frees 2.69 eV. The atoms then move, by 1.4 amu^½ Å in mass-weighted distance, and give 1.31 eV to phonons, so the emission peaks at 1.38 eV. Of that relaxation, 0.23 eV is the correction for the cell's size, mostly for the ions' polarisation beyond it. The motion and its forces are only those within the cell. By the forces that set off that motion, the phonons' mean energy is 87 meV, and so the Huang–Rhys factor is 15. That makes the band 0.80 eV wide at half its height in the cold, and 0.82 eV at 300 K. The two states' parabolas cross 0.37 eV up, which is the classical barrier to capture without light. Any error in HSE06's gap passes into these energies. Stiff modes rule the phonons' mean energy, so the Huang–Rhys factor is a lower bound. In our one test, HSE06 put the emission of C in GaN 0.6 eV too low.", "No run was made at a charge of 0, so a deeper state there isn't ruled out. No run was made at a negative charge, since the search stops where PBEsol shows no level of the defect's own for more electrons, so such a state isn't ruled out. No search was made for a distortion that traps its electron on the host's atoms, and one so light is taken to stay free.", "Each charge's spin was chosen in PBEsol, at a k-point that splits degenerate levels, so a higher one may be the true one. Only its likeliest places were calculated, so a lower one may have been missed. At a charge of +3 and +2 it has pushed one B so far that it may have taken that atom's site, and left that atom as the interstitial. The two may then cost less apart. Only the nearest neighbours are listed, so longer bonds may be left out.", "A shallow level's depth isn't the hybrid's own, since the model takes its mass and permittivity from the study in r²SCAN. HSE06 often makes so wide a gap too narrow, by a few tenths of an eV or, in the widest, by over 2 eV, so levels may lie further from one edge or both than is given, and one just inside the true gap may be missed."]}, "run_times": {"this_property": ["Our DFT code, r²SCAN single point (16 atoms, 63 k-points): 9 s on 4 vCPUs (AMD EPYC 9R45).", "Our DFT code, HSE06 single point with band energies (16 atoms, 63 k-points, bands at 2 k-points): 90 s on 16 vCPUs (AMD EPYC).", "Our DFT code, r²SCAN single point with band energies (16 atoms, 108 k-points, bands at 4 k-points): 35 s on 4 vCPUs (Intel Xeon).", "Our DFT code, r²SCAN DFPT Γ-point phonons, permittivity and Born charges with their ground state (16 atoms, 100 k-points, further k-points of its own for the field's response): 64 s on 16 vCPUs (AMD EPYC).", "pydefect, finite-size charge corrections, 62 runs: 2 to 4 s each on 4 vCPUs, summing to 2.5 min.", "Its runs, timed or not, include those on the perfect crystal, and the semilocal search for the defect's structures."]}}